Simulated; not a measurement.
{"formula": "Cs3Pb2PaS6", "space_group": "C2/m", "property": "effective masses", "method": {"name": "r²SCAN+rVV10 without spin–orbit coupling or phonons, as the bare bands' conductivity masses, averaged over each edge's carriers at 300 K", "program": "The DFT code and BoltzTraP2 26.3.1"}, "notes": ["A carrier's mass is the harmonic mean over directions.", "The distance to the next band is the least at one k-point, among the states within 0.1 eV of the edge.", "A density-of-states mass gives the effective density of states at 300 K, and can lie under the conductivity mass where a band isn't parabolic.", "In reality an actinide's 5f bands are much changed by spin–orbit coupling and by correlation, which are left out, so the figures for any edge that is made of them are only a rough guide.", "Coordinates of k are in the reciprocal axes of the conventional cell.", "The remaining notes are on the crystal's structure and ground state.", "Few compounds of Pa have been made, so a missing competing phase is likelier than usual.", "Without spin–orbit coupling, the gap in r²SCAN+rVV10 of a compound of Pb, Bi or Po can be far wider than the real one, as it is in PbTe and Bi₂Te₃.", "With spin–orbit coupling a gap in r²SCAN+rVV10 is usually too narrow, so it needn't be nearer the real one than the gap without."], "caution": "Some of these results are doubtful; see the notes after them.", "values": {"electron_mass_mₑ": 21, "electron_masses_by_direction_mₑ": {"at 8° from a": 15, "along b": 23, "at 8° from the normal to the ab plane": 32}, "electron_density_of_states_mass_mₑ": 12, "effective_density_of_conduction_states_at_300_K_per_cm3": 1e+21, "conduction_bottom_at": "zone-boundary point k = (0.5, 0.5, 0)", "distance_to_the_next_conduction_band_eV": 0.1, "hole_mass_mₑ": 0.99, "hole_masses_by_direction_mₑ": {"at 3° from a": 0.63, "along b": 0.74, "at 3° from the normal to the ab plane": 16}, "hole_density_of_states_mass_mₑ": 2.2, "effective_density_of_valence_states_at_300_K_per_cm3": 8.4e+19, "valence_top_at": "zone-boundary point k = (0, 0, 0.5)", "distance_to_the_next_valence_band_eV": 0.53}, "structure": {"cell": {"a": 7.384, "b": 12.72, "c": 8.26, "beta": 106.97}, "sites": [["Cs", "2a", 0, 0, 0], ["Cs", "4g", 0, 0.3211, 0], ["Pb", "4h", 0, 0.1654, 0.5], ["Pa", "2d", 0, 0.5, 0.5], ["S", "4i", 0.2649, 0, 0.6933], ["S", "8j", 0.2125, 0.3491, 0.6867]], "relaxed_in": "r²SCAN+rVV10", "starting_structure": "a calculated one from the Alexandria database"}, "ground_state": {"method": "r²SCAN+rVV10", "program": "dft", "energy_above_hull_meV_per_atom": 0, "magnetic_order": "none"}, "notes_on_the_results": {"on_the_method": {"known_error": "We have no test on bands as narrow as its electrons', whose masses depend strongly on the functional, and whose real carriers often hop as small polarons."}}, "run_times": {"this_property": ["r²SCAN+rVV10 single point with band energies, 5 runs (12 atoms, 3×3×3 k-mesh): from 6 s (bands at 55 k-points) to 27 s (bands at 297 k-points) on 16 vCPUs, summing to 76 s.", "r²SCAN+rVV10 single point with band energies (12 atoms, 3×3×3 k-mesh, bands at 1 k-point): 13 s on 4 vCPUs (Intel Xeon).", "BoltzTraP2, band interpolation and Boltzmann transport (12 atoms, 7 bands, 576 irreducible k-points): 5 s on 4 vCPUs (AMD EPYC).", "Together these used 21 vCPU-minutes."]}}